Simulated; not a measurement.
{"formula": "Hf0.75V0.25O2", "space_group": "P2_1/c", "property": "random alloy", "of": {"alloy": "Hf1-xVxO2", "x": 0.25}, "method": {"name": "r²SCAN on a special quasirandom cell of 48 atoms, at 0 K and without the entropy of mixing; the gap is HSE06's without spin–orbit coupling, from that cell's highest filled level to its lowest empty one", "program": "The DFT code, and icet 4.0 for the arrangement", "known_error": "In our tests on seven magnetic oxides of Ti or V, HSE06's gap was 0.9 to 2.2 eV wider than the measured one."}, "notes": ["The gap is that of one small arrangement, whose outermost levels may lie on a few atoms, so it can differ in a larger cell.", "Without a U, r²SCAN's gap in a compound with moments on an open d shell can be several times too narrow, or missing.", "HSE06 can hold up the moments of an open d shell, and open a false gap in a compound that is really a metal, or make a real gap far too wide.", "r²SCAN can choose the wrong magnetic order for an end member, or give one to a crystal that really has none.", "The cell holds only 4 V atoms, so it is a rough stand-in for a random alloy.", "The distances are means over each shared site's 6 nearest atoms.", "The formation energy is relative to hcp Hf, bcc V and O₂ molecules."], "structure": {"cell": {"a": 5.056, "b": 4.954, "c": 5.386, "beta": 95.6}, "sites": [[{"Hf": 0.75, "V": 0.25}, "4e", 0.2354, 0.0266, 0.2962], ["O", "4e", 0.0587, 0.7539, 0.5636], ["O", "4e", 0.4358, 0.2084, 0.6182]], "relaxed_in": "r²SCAN", "starting_structure": "one between the relaxed HfO2 and VO2, both begun in the structure of HfO2, which is a measured one from the Crystallography Open Database"}, "values": {"band_gap_eV": 2.89, "mixing_energy_meV_per_atom": 35.1, "interaction_parameter_eV_per_shared_site": 0.562, "formation_energy_eV_per_atom": -3.455, "net_spin_moment_μB_per_atom": 0.08, "mean_sizes_of_spin_moments_in_atomic_spheres_μB": {"V": 0.77}, "density_g_per_cm3": 8.84, "volume_Å3_per_atom": 11.19, "volume_above_vegards_law_percent": 2.6, "mean_nearest_neighbour_distances_Å": {"Hf–O": 2.12, "V–O": 1.98}}, "ground_state": {"method": "r²SCAN", "program": "dft", "energy_above_hull_meV_per_atom": 56}, "notes_on_the_results": {"notes": ["Among measured and predicted phases the hull is of HfO2 (P2_1/c) and VO2 (C2/m), and lies 21 meV per atom below the end members in this structure, from which the mixing energy is taken.", "The cell's spins were started in the ferromagnetic order that was found for VO2. No other start was tried, so a lower state may exist, and a real alloy's spins may be disordered. The mixing energy is taken from each end member's own lowest state, which for HfO2 has no moments.", "An angle of its cell lies 4° from the line between the end members', so it has sheared, and its values may differ from other compositions' for that reason.", "The structure is the supercell's average, in HfO2's symmetry, and the atoms lie up to 0.35 Å from its sites. A learned potential took the relaxation's first steps, and DFT finished it."]}, "run_times": {"this_property": ["r²SCAN single point, 3 runs (12 atoms): from 9 s (48 k-points) to 20 s (280 k-points) on 4 vCPUs (Intel Xeon), summing to 43 s.", "r²SCAN relaxation (12 atoms, 72 k-points, 6 steps): 15 s on 4 vCPUs (Intel Xeon).", "r²SCAN single point with band energies (12 atoms, 72 k-points, bands at 147 k-points): 8 s on 16 vCPUs (Intel Xeon).", "r²SCAN single point with band energies, 3 runs (12 atoms, 72 k-points): from 9 s (bands at 10 k-points) to 12 s (bands at 11 k-points) on 4 vCPUs (Intel Xeon), summing to 32 s.", "r²SCAN+SOC single point with band energies (12 atoms, 48 k-points, bands at 15 k-points): 9 s on 16 vCPUs (Intel Xeon).", "The learned potential PET-OMat, first guess at the structure, which DFT may not use (12 atoms): 10 s on 4 vCPUs (AMD EPYC).", "r²SCAN single point, 6 runs (12 atoms): from 9 s (160 k-points, light settings) to 19 s (160 k-points, spin-polarised, light settings) on 4 vCPUs (AMD EPYC), summing to 87 s.", "r²SCAN single point, 12 runs (spin-polarised): from 6 s (12 atoms, 160 k-points, light settings) to 6.6 min (48 atoms, 180 k-points) on 16 vCPUs (AMD EPYC), summing to 8.8 min.", "r²SCAN relaxation, 4 runs (spin-polarised): from 16 s (12 atoms, 320 k-points, 7 steps) to 6.4 min (48 atoms, 80 k-points, 6 steps) on 16 vCPUs (AMD EPYC), summing to 7.3 min.", "r²SCAN single point with band energies, 6 runs (spin-polarised): from 15 s (12 atoms, 784 k-points, bands at 30 k-points) to 11 min (48 atoms, 180 k-points, bands at 162 k-points) on 16 vCPUs (AMD EPYC), summing to 18 min.", "The learned potential PET-OMat, relaxations of the shaken end members, with the choice of their supercell (48 atoms): 49 s on 4 vCPUs (AMD EPYC).", "icet and the learned potential PET-OMat, search for a special quasirandom structure, and its relaxation to start DFT from (48 atoms): 32 s on 4 vCPUs (AMD EPYC).", "r²SCAN relaxation, unconverged, 4 runs (48 atoms, 80 k-points, spin-polarised, 6 steps): 8.1 to 9.2 min each on 16 vCPUs (AMD EPYC), summing to 35 min.", "HSE06 single point with band energies (48 atoms, 18 k-points, bands at 1 k-point, spin-polarised): 3.9 min on 32 vCPUs (AMD EPYC).", "Together these used 21 vCPU-hours.", "Of these, the runs added for a random alloy's supercell (methods run: r²SCAN, a learned potential, HSE06) used 21 vCPU-hours.", "A calculation may also rest on runs that weren't added for it.", "Its runs, timed or not, include those on its pure end members."]}}